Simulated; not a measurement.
{"series": "Ions by the loss of H from SiHₙ(SH), in the gas", "what_changes": "the number of H ligands, n", "about": "These values are gathered from the members' own records, and the series may have further members that aren't given here. A pair of members is compared in the methods that have both. The methods disagree on it if two put it in opposite orders, each by more than any stated margin, and it's otherwise too close to tell if one is within that margin. Signs are counted likewise. A percentage is null where the mean size is within the margin. Agreement between methods doesn't show that they're right.", "quantities": [{"quantity": "the threshold at 0 K of dissociative attachment, with the electron on what is lost, in eV", "methods_and_checks": ["A threshold is the least energy that an electron has to bring for the parts at rest, with no barrier or resonance calculated, and a negative one means that the step gives out energy. Single points in PySCF, in a triple-zeta basis with diffuse functions (quadruple zeta for CCSD(T)), on ωB97X-D3(BJ) structures, with a shared spin–orbit shift and, unless the value is vertical, zero-point energy. A member may never have been made. Each ion has the lowest form that any start reached. Other isomers weren't searched for, and may lie lower. Thresholds of attachment aren't checked against measurements."], "members": [{"member": "e⁻ + SiH(SH) → Si(SH) + H⁻", "ωB97M-V": 2.47, "PBE0-D3(BJ)": 2.45, "r²SCAN-D4": 2.37, "B2GP-PLYP-D3(BJ)": 2.59, "CCSD(T)": 2.46}, {"member": "e⁻ + SiH2(SH) → SiH(SH) + H⁻", "ωB97M-V": 1.39, "PBE0-D3(BJ)": 1.76, "r²SCAN-D4": 1.8, "B2GP-PLYP-D3(BJ)": 1.76, "CCSD(T)": 1.54}, {"member": "e⁻ + SiH3(SH) → SiH2(SH) + H⁻", "ωB97M-V": 3.07, "PBE0-D3(BJ)": 3.02, "r²SCAN-D4": 2.93, "B2GP-PLYP-D3(BJ)": 3.22, "CCSD(T)": 3.1}], "agreement": {"margin": 0.05, "all methods": {"on_each_member's_sign": {"agree": 3, "disagree": 0}, "on_each_pair's_order": {"agree": 3, "disagree": 0}}, "PBE0-D3(BJ) against ωB97M-V": {"on_each_member's_sign": {"agree": 3, "disagree": 0}, "on_each_pair's_order": {"agree": 3, "disagree": 0}, "mean_difference": 0.1, "mean_absolute_difference_as_percent_of_the_mean_size": 6.3, "mean_absolute_difference_in_changes_between_members_as_percent_of_their_mean_size": 25.0}, "r²SCAN-D4 against ωB97M-V": {"on_each_member's_sign": {"agree": 3, "disagree": 0}, "on_each_pair's_order": {"agree": 3, "disagree": 0}, "mean_difference": 0.0567, "mean_absolute_difference_as_percent_of_the_mean_size": 9.4, "mean_absolute_difference_in_changes_between_members_as_percent_of_their_mean_size": 32.7}, "B2GP-PLYP-D3(BJ) against ωB97M-V": {"on_each_member's_sign": {"agree": 3, "disagree": 0}, "on_each_pair's_order": {"agree": 3, "disagree": 0}, "mean_difference": 0.213, "mean_absolute_difference_as_percent_of_the_mean_size": 9.2, "mean_absolute_difference_in_changes_between_members_as_percent_of_their_mean_size": 14.9}, "CCSD(T) against ωB97M-V": {"on_each_member's_sign": {"agree": 3, "disagree": 0}, "on_each_pair's_order": {"agree": 3, "disagree": 0}, "mean_difference": 0.0567, "mean_absolute_difference_as_percent_of_the_mean_size": 2.7, "mean_absolute_difference_in_changes_between_members_as_percent_of_their_mean_size": 9.5}}}, {"quantity": "the threshold at 0 K of dissociative ionisation, in eV", "methods_and_checks": ["A threshold is the least energy that an electron has to bring for the parts at rest, with no barrier or resonance calculated, and a negative one means that the step gives out energy. Single points in PySCF, in a triple-zeta basis with diffuse functions (quadruple zeta for CCSD(T)), on ωB97X-D3(BJ) structures, with a shared spin–orbit shift and, unless the value is vertical, zero-point energy. A member may never have been made. Each ion has the lowest form that any start reached. Other isomers weren't searched for, and may lie lower. The check that follows covers only the members that are marked as within it. On 16 measured thresholds of dissociative ionisation (of halomethanes, three hydrides and three carbonyls), ωB97M-V is off by a mean of 0.25 eV (2.1%), which passes the limit of 3% that was set beforehand, as do its trends."], "members": [{"member": "e⁻ + SiH2(SH) → SiH(SH)⁺ + H + 2 e⁻", "ωB97M-V": 10.98, "PBE0-D3(BJ)": 11.03, "r²SCAN-D4": 11.08, "B2GP-PLYP-D3(BJ)": 10.96, "CCSD(T)": 11.1}, {"member": "e⁻ + SiH3(SH) → SiH2(SH)⁺ + H + 2 e⁻", "ωB97M-V": 11.03, "PBE0-D3(BJ)": 11.01, "r²SCAN-D4": 11.06, "B2GP-PLYP-D3(BJ)": 10.97, "CCSD(T)": 11.11}], "agreement": {"margin": 0.05, "all methods": {"on_each_member's_sign": {"agree": 2, "disagree": 0}, "on_each_pair's_order": {"agree": 0, "disagree": 0, "too_close_to_tell": 1}}, "PBE0-D3(BJ) against ωB97M-V": {"on_each_member's_sign": {"agree": 2, "disagree": 0}, "on_each_pair's_order": {"agree": 0, "disagree": 0, "too_close_to_tell": 1}, "mean_difference": 0.015, "mean_absolute_difference_as_percent_of_the_mean_size": 0.3, "mean_absolute_difference_in_changes_between_members_as_percent_of_their_mean_size": null}, "r²SCAN-D4 against ωB97M-V": {"on_each_member's_sign": {"agree": 2, "disagree": 0}, "on_each_pair's_order": {"agree": 0, "disagree": 0, "too_close_to_tell": 1}, "mean_difference": 0.065, "mean_absolute_difference_as_percent_of_the_mean_size": 0.6, "mean_absolute_difference_in_changes_between_members_as_percent_of_their_mean_size": null}, "B2GP-PLYP-D3(BJ) against ωB97M-V": {"on_each_member's_sign": {"agree": 2, "disagree": 0}, "on_each_pair's_order": {"agree": 0, "disagree": 0, "too_close_to_tell": 1}, "mean_difference": -0.04, "mean_absolute_difference_as_percent_of_the_mean_size": 0.4, "mean_absolute_difference_in_changes_between_members_as_percent_of_their_mean_size": null}, "CCSD(T) against ωB97M-V": {"on_each_member's_sign": {"agree": 2, "disagree": 0}, "on_each_pair's_order": {"agree": 0, "disagree": 0, "too_close_to_tell": 1}, "mean_difference": 0.1, "mean_absolute_difference_as_percent_of_the_mean_size": 0.9, "mean_absolute_difference_in_changes_between_members_as_percent_of_their_mean_size": null}}}, {"quantity": "the threshold at 0 K of dissociative attachment, with the electron on what remains, in eV", "methods_and_checks": ["A threshold is the least energy that an electron has to bring for the parts at rest, with no barrier or resonance calculated, and a negative one means that the step gives out energy. Single points in PySCF, in a triple-zeta basis with diffuse functions (quadruple zeta for CCSD(T)), on ωB97X-D3(BJ) structures, with a shared spin–orbit shift and, unless the value is vertical, zero-point energy. A member may never have been made. Each ion has the lowest form that any start reached. Other isomers weren't searched for, and may lie lower. Thresholds of attachment aren't checked against measurements."], "members": [{"member": "e⁻ + SiH2(SH) → SiH(SH)⁻ + H", "ωB97M-V": 1.45, "PBE0-D3(BJ)": 1.42, "r²SCAN-D4": 1.48, "B2GP-PLYP-D3(BJ)": 1.51, "CCSD(T)": 1.46}, {"member": "e⁻ + SiH3(SH) → SiH2(SH)⁻ + H", "ωB97M-V": 2.05, "PBE0-D3(BJ)": 1.98, "r²SCAN-D4": 2.04, "B2GP-PLYP-D3(BJ)": 2.12, "CCSD(T)": 2.09}], "agreement": {"margin": 0.05, "all methods": {"on_each_member's_sign": {"agree": 2, "disagree": 0}, "on_each_pair's_order": {"agree": 1, "disagree": 0}}, "PBE0-D3(BJ) against ωB97M-V": {"on_each_member's_sign": {"agree": 2, "disagree": 0}, "on_each_pair's_order": {"agree": 1, "disagree": 0}, "mean_difference": -0.05, "mean_absolute_difference_as_percent_of_the_mean_size": 2.9, "mean_absolute_difference_in_changes_between_members_as_percent_of_their_mean_size": 6.7}, "r²SCAN-D4 against ωB97M-V": {"on_each_member's_sign": {"agree": 2, "disagree": 0}, "on_each_pair's_order": {"agree": 1, "disagree": 0}, "mean_difference": 0.01, "mean_absolute_difference_as_percent_of_the_mean_size": 1.1, "mean_absolute_difference_in_changes_between_members_as_percent_of_their_mean_size": 6.7}, "B2GP-PLYP-D3(BJ) against ωB97M-V": {"on_each_member's_sign": {"agree": 2, "disagree": 0}, "on_each_pair's_order": {"agree": 1, "disagree": 0}, "mean_difference": 0.065, "mean_absolute_difference_as_percent_of_the_mean_size": 3.7, "mean_absolute_difference_in_changes_between_members_as_percent_of_their_mean_size": 1.7}, "CCSD(T) against ωB97M-V": {"on_each_member's_sign": {"agree": 2, "disagree": 0}, "on_each_pair's_order": {"agree": 1, "disagree": 0}, "mean_difference": 0.025, "mean_absolute_difference_as_percent_of_the_mean_size": 1.4, "mean_absolute_difference_in_changes_between_members_as_percent_of_their_mean_size": 5.0}}}]}